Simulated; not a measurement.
{"formula": "Mn4CoGaN2", "space_group": "P-6m2", "property": "magnetic ground state among collinear orders", "method": {"name": "r²SCAN", "program": "dft", "known_error": "On metals of V to Ni other than oxides and halides in our tests, it told rightly whether a magnet has a net moment or is an antiferromagnet in 82 of 96, made strong magnets' net moments 14% too large on average, and gave moments to 13 of 22 that have no magnetic order. Its competing phases and elements may have used any of our builds. Put on one zero, their energies agreed within 0.13 meV per atom in nine of ten, but about one magnetic run in fifty ended in another state."}, "notes": ["The moments are spins alone, and a site's is that within a sphere whose radius is about 0.4 of its atom's shortest bond.", "A label such as Mn1 counts that element's sites, in the structure's order.", "Plain r²SCAN's moments in the antiferromagnetic metals that we tested were about right where the measured ones are large, but 1 to 2 μB too high where those are about 2 μB or less. Plain r²SCAN also gives moments, small or large, to many metals that have no magnetic order.", "r²SCAN's large moments on Mn made several metals' volumes over 5% too large in our tests."], "caution": "Some of these results are doubtful; see the notes after them.", "values": {"magnetic_order": "antiferromagnetic", "kind_of_order_is_decided_in_this_method": true, "net_moment_μB_per_formula_unit": 0.0, "site_moments_μB": {"Mn1": [3.02, -3.02], "Mn2": [2.99, -2.99], "Co": [1.72, -1.72], "Ga": [0.08, -0.08], "N": [0.04, -0.04]}, "list_of_orders": [{"order": "the ground state's order (spins opposed in 1/3 of the Co–Mn2 pairs at 2.55 Å, 2/3 of the Mn1–Mn2 pairs at 2.86 Å, none at 4.05 Å and none of the Mn1–Mn1 pairs at 4.25 Å)", "energy_meV_per_magnetic_atom": -85}, {"order": "spins opposed in 1/3 of the Co–Mn2 pairs at 2.55 Å, 2/3 of the Mn1–Mn2 pairs at 2.86 Å, none at 4.05 Å and all of the Mn1–Mn1 pairs at 4.25 Å", "energy_meV_per_magnetic_atom": -84}, {"order": "spins opposed in 2/3 of the Co–Mn2 pairs at 2.55 Å, 2/3 of the Mn1–Mn2 pairs at 2.86 Å, none at 4.05 Å and all of the Mn1–Mn1 pairs at 4.25 Å", "energy_meV_per_magnetic_atom": -58}, {"order": "spins opposed in 1/3 of the Co–Mn2 pairs at 2.55 Å, 1/3 of the Mn1–Mn2 pairs at 2.86 Å, all at 4.05 Å and none of the Mn1–Mn1 pairs at 4.25 Å", "energy_meV_per_magnetic_atom": -36}, {"order": "parallel spins", "energy_meV_per_magnetic_atom": 0}, {"order": "Co opposed to Mn (spins opposed in all of the Co–Mn2 pairs at 2.55 Å, none of the Mn1–Mn2 pairs at 2.86 Å, none at 4.05 Å and none of the Mn1–Mn1 pairs at 4.25 Å) (1.3 μB on Co)", "energy_meV_per_magnetic_atom": 159}]}, "structure": {"cell": {"a": 2.87, "c": 12.8}, "sites": [["Mn", "2g", 0, 0, 0.3338], ["Mn", "2h", "1/3", "2/3", 0.1519], ["Co", "1a", 0, 0, 0], ["Ga", "1d", "1/3", "2/3", 0.5], ["N", "2i", "2/3", "1/3", 0.2446]], "relaxed_in": "r²SCAN", "starting_structure": "a calculated one from the Open Quantum Materials Database"}, "ground_state": {"method": "r²SCAN", "program": "dft", "energy_above_hull_meV_per_atom": 148}, "notes_on_the_results": {"notes": ["By their coarse meshes of k-points, the list's energies can be several meV off.", "Spins are opposed in 1/3 of the Co–Mn2 pairs at 2.55 Å and in 2/3 of the Mn1–Mn2 pairs at 2.86 Å. The pairs that N bridges at over 140° are Mn–N–Mn at 4.05 Å (179°), all parallel.", "This is the lowest state found from 38 collinear starts. The list's distances and energies, per Mn or Co atom, are from rougher runs with fewer k-points, on one structure close to the final one. With the two compared states relaxed and with the full k-points, this state lies 56 meV per Mn or Co atom below parallel spins. The list leaves out further states, from −15.1 up.", "In its magnetic order, a distortion shifts atoms by up to 0.08 Å, which is averaged out in the structure that is given. Before that averaging, Mn2 has 3 N (1 at 2.01 and 2 at 2.05 Å); Mn1 has 3 N (1 at 1.99 and 2 at 2.02 Å)."]}}